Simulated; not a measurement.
{"formula": "AgGe3Te4", "space_group": "Pm", "property": "electric field gradients and quadrupole couplings", "method": {"name": "r²SCAN+rVV10", "program": "dft", "known_error": "In our tests on 74 crystals, 83 quadrupole couplings of various elements lay typically 10% from the measured ones, and within 25% four times in five, though small ones can be far off."}, "notes": ["The gradients are for atoms at rest. Vzz is the tensor's principal value of largest size. A coupling is the size of eQVzz/h, for the isotope's tabulated quadrupole moment Q (Stone, IAEA, INDC(NDS)-0833, 2021). A site's number counts its element's sites in the structure's order.", "Spin–orbit coupling is left out, which can move the gradients at and beside Te. In our tests it moved some heavy elements' by next to nothing, and Bi's in Bi₂Se₃ by over half.", "At Ag, Te1, Te2, Te3 and Te4, a coarser mesh of k-points may change the gradient by up to a quarter, or by 0.04 × 10²¹ V/m² where it is small."], "values": {"sites": {"Ag": {"Vzz_1e21_V_per_m2": 0.47, "asymmetry": 0.61}, "Ge1": {"Vzz_1e21_V_per_m2": 0.85, "asymmetry": 0.64, "Vzz_axis": "at 19° to its shortest bond (to Te)", "isotope": "73Ge", "quadrupole_coupling_size_MHz": 4.04, "highest_NQR_line_MHz": 0.65}, "Ge2": {"Vzz_1e21_V_per_m2": -1.47, "asymmetry": 0.35, "Vzz_axis": "at 29° to its shortest bond (to Te)", "isotope": "73Ge", "quadrupole_coupling_size_MHz": 6.98, "highest_NQR_line_MHz": 1.15}, "Ge3": {"Vzz_1e21_V_per_m2": -1.61, "asymmetry": 0.27, "Vzz_axis": "at 33° to its shortest bond (to Te)", "isotope": "73Ge", "quadrupole_coupling_size_MHz": 7.64, "highest_NQR_line_MHz": 1.27}, "Te1": {"Vzz_1e21_V_per_m2": -11.4, "asymmetry": 0.11}, "Te2": {"Vzz_1e21_V_per_m2": -4.21, "asymmetry": 0.35}, "Te3": {"Vzz_1e21_V_per_m2": 3.82, "asymmetry": 0.65}, "Te4": {"Vzz_1e21_V_per_m2": 7.58, "asymmetry": 0.09}}}, "structure": {"cell": {"a": 7.179, "b": 4.126, "c": 7.361, "beta": 109.29}, "sites": [["Ag", "1a", 0, 0, 0], ["Ge", "1a", 0.4995, 0, 0.5043], ["Ge", "1b", 0.4918, 0.5, 0.9737], ["Ge", "1b", 0.9924, 0.5, 0.4795], ["Te", "1a", 0.2541, 0, 0.7629], ["Te", "1a", 0.7525, 0, 0.2663], ["Te", "1b", 0.2475, 0.5, 0.264], ["Te", "1b", 0.7465, 0.5, 0.7606]], "relaxed_in": "r²SCAN+rVV10", "starting_structure": "a calculated one from the Alexandria database"}, "ground_state": {"method": "r²SCAN+rVV10", "program": "dft", "energy_above_hull_meV_per_atom": 27, "magnetic_order": "none"}, "notes_on_the_results": {"notes": ["By Löwdin's projections, Ge1's p orbital along the axis of Vzz holds 0.74 electrons, and the two across it 0.75 each on average; Ge2's p orbital along the axis of Vzz holds 0.79 electrons, and the two across it 0.75 each on average; Ge3's p orbital along the axis of Vzz holds 0.79 electrons, and the two across it 0.75 each on average. These counts move charge from anions to cations, so they compare only between sites with like neighbours, and to about 0.03 electron. In our tests an imbalance of under 0.2 electron followed the gradient poorly."]}, "run_times": {"this_property": ["r²SCAN+rVV10 single point with electric field gradients, 2 runs (8 atoms): 18 s (972 k-points) and 41 s (1,936 k-points) on 16 vCPUs (AMD EPYC).", "r²SCAN+rVV10 single point (8 atoms, 420 k-points): 29 s on 16 vCPUs (AMD EPYC).", "Together these used 23 vCPU-minutes."]}}